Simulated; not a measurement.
{"formula": "Sr5Nb4O15", "space_group": "P-3c1", "property": "relaxed structure and ground state", "method": {"name": "LDA", "program": "dft", "in_general": "The crystal is relaxed with density functional theory in a plane-wave PAW code, using LDA, the local density approximation, with spin. DFT starts from a learned potential's guess (PET-MAD or PET-OMat) where that lies near the starting structure, and from the starting structure too where the guess goes far. A few collinear magnetic orders are tried wherever a moment survives, and the relaxation keeps the starting symmetry unless such an order lowers it. All this is at 0 K, for perfectly ordered crystals, without zero-point energy, spin–orbit coupling, a Hubbard U or long-range dispersion forces.", "caveats": ["Its PAW files were made for PBE, and in tests two programs' LDA formation energies typically differed by 0.01 eV per atom, and by 0.02 in oxides."]}, "structure": {"cell": {"a": 5.593, "c": 22.525}, "sites": [["Sr", "2a", 0, 0, 0.25], ["Sr", "4d", "1/3", "2/3", 0.0295], ["Sr", "4d", "1/3", "2/3", 0.3595], ["Nb", "4c", 0, 0, 0.0903], ["Nb", "4d", "1/3", "2/3", 0.1971], ["O", "6f", 0.4528, 0, 0.25], ["O", "12g", 0.1006, 0.3357, 0.445], ["O", "12g", 0.1148, 0.3293, 0.6535]], "relaxed_in": "LDA", "starting_structure": "a measured one from the Crystallography Open Database", "before_relaxation": {"space_group": "P-3c1", "cell": {"a": 5.666, "c": 22.968}, "sites": [["Sr", "2a", 0, 0, 0.25], ["Sr", "4d", "1/3", "2/3", 0.0311], ["Sr", "4d", "1/3", "2/3", 0.3578], ["Nb", "4c", 0, 0, 0.0908], ["Nb", "4d", "1/3", "2/3", 0.1972], ["O", "6f", 0.4639, 0, 0.25], ["O", "12g", 0.1096, 0.3327, 0.4443], ["O", "12g", 0.1252, 0.3339, 0.6535]]}}, "values": {"volume_Å3_per_atom": 12.71, "density_g_per_cm3": 5.71, "formation_energy_eV_per_atom": -3.304, "band_gap_eV": 3.01, "least_direct_gap_eV": 3.07, "magnetic_order": "none"}, "measured": ["Measured at an unlisted temperature: a = 5.666 Å and c = 22.968 Å (Teneze et al., Zeitschrift für Kristallographie - New Crystal Structures 215, 11, 2000; COD 8101224). The relaxed volume is 4.4% smaller. In the measured cell, the relaxed fractional coordinates put every atom within 0.07 Å of its measured place."], "notes_on_the_results": {"notes": ["Relaxed Sr₅Nb₄O₁₅: space group P-3c1, 48 atoms in the primitive cell, 12.71 Å³ per atom, 5.71 g/cm³", "Neighbours: Sr1 has 12 O (3 at 2.53, 6 at 2.71 and 3 at 3.06 Å) [distorted SrO₁₂ cuboctahedron]. Sr2 has 12 O (6 at 2.49 to 2.52 and 6 at 3.22 to 3.25 Å) [distorted SrO₁₂ anticuboctahedron]. Sr3 has 12 O (6 at 2.53, 3 at 2.96 and 3 at 3.09 Å) [distorted SrO₁₂ cuboctahedron]. Nb1 has 6 O (3 at 1.85 and 3 at 2.16 Å) [NbO₆ octahedron, uneven bonds, angles 81 to 103°]. Nb2 has 6 O (3 at 1.93 and 3 at 2.02 Å) [NbO₆ octahedron, angles 87 to 96°]. O1 has 2 Nb at 2.02 Å (165° apart) and 4 Sr (1 at 2.53, 2 at 2.96 and 1 at 3.06 Å). O2 has 1 Nb at 1.85 Å and 3 Sr (1 at 2.49, 1 at 2.52 and 1 at 2.53 Å). O3 has 2 Nb at 1.93 and 2.16 Å (161° apart) and 4 Sr (2 at 2.53 to 2.71 and 2 at 3.09 to 3.25 Å). The shortest Sr–Nb distance is 3.42 Å and Sr–Sr 3.49 Å.", "Formation energy: −3.304 eV per atom, from fcc Sr (space group Fm-3m), bcc Nb (space group Im-3m) and O₂ molecules.", "Magnetism: no moments survive from a start with parallel spins.", "Band gap (LDA): 3.01 eV, indirect, from M to Γ. The least direct gap is 3.07 eV, at Γ."]}, "run_times": {"this_calculation": ["The learned potential PET-MAD, first guess at the structure, which DFT may not use (48 atoms): 15 s on 4 vCPUs (AMD EPYC).", "LDA single point (48 atoms, 16 k-points, spin-polarised): 17 s on 4 vCPUs (AMD EPYC).", "LDA single point (48 atoms, 98 k-points): 9 s on 16 vCPUs (AMD EPYC).", "LDA relaxation (48 atoms, 16 k-points, 8 steps): 12 s on 16 vCPUs (AMD EPYC).", "LDA single point with band energies, 2 runs (48 atoms, 16 k-points): 11 s (bands at 15 k-points) and 13 s (bands at 34 k-points) on 16 vCPUs (AMD EPYC).", "LDA single point with band energies (48 atoms, 16 k-points, bands at 6 k-points): 15 s on 4 vCPUs (AMD EPYC).", "Together these used 15 vCPU-minutes."]}}